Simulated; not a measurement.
{"formula": "Fe2Pt6B", "space_group": "Fm-3m", "property": "electric field gradients and quadrupole couplings", "method": {"name": "r²SCAN", "program": "dft", "known_error": "These runs use the DFT code's usual PAW data, as the ground state did."}, "notes": ["The gradients are for atoms at rest. Vzz is the tensor's principal value of largest size. A coupling is the size of eQVzz/h, for the isotope's tabulated quadrupole moment Q (Stone, IAEA, INDC(NDS)-0833, 2021).", "Spin–orbit coupling is left out, which can move the gradients at and beside Pt. In our tests it moved some heavy elements' by next to nothing, and Bi's in Bi₂Se₃ by over half.", "We haven't compared a gradient at Pt with measurement, so the known error doesn't cover it.", "The remaining notes are on the crystal's structure and ground state.", "r²SCAN puts the magnetic metals Cr, Fe and Co too low in energy beside many of their compounds, so one that has been made can seem unstable, most of all where that element is among its competing phases.", "r²SCAN can give a metal moments that are too large, or that the real one lacks, and can choose the wrong order."], "caution": "Some of these results are doubtful; see the notes after them.", "structure": {"cell": {"a": 8.013}, "sites": [["Fe", "8c", 0.25, 0.25, 0.25], ["Pt", "24e", 0.2574, 0, 0], ["B", "4a", 0, 0, 0]], "relaxed_in": "r²SCAN", "starting_structure": "a calculated one from the Alexandria database"}, "values": {"sites": {"Fe": {"Vzz_1e21_V_per_m2": 8.29, "asymmetry": 0.0}, "Pt": {"Vzz_1e21_V_per_m2": -8.4, "asymmetry": 0.14, "Vzz_axis": "along ⟨100⟩ (towards a neighbouring B)"}, "B": {"Vzz_1e21_V_per_m2": 0.02}}}, "ground_state": {"method": "r²SCAN", "program": "dft", "energy_above_hull_meV_per_atom": 45, "magnetic_order": "antiferromagnetic"}, "notes_on_the_results": {"notes": ["Among the atoms of Pt, Vzz lies along 3 different directions.", "By Löwdin's projections in the DFT code, Pt's d orbitals hold 9.03 electrons, and dxy + dx²−y² − (dxz + dyz)/2 − dz² is +0.21, with z along the axis of Vzz. These counts move charge from anions to cations, so they compare only between sites with like neighbours, and to about 0.03 electron. A positive imbalance makes Vzz more positive, but uneven p orbitals, which aren't counted, often outweigh it.", "The gradient at Pt is what is left of large parts that cancel.", "At Fe and B, a coarser mesh of k-points may change the gradient by up to a quarter, or by 0.04 × 10²¹ V/m² where it is small.", "At B the asymmetry comes out as 0.00, and 11B's coupling and highest NQR line as 0.02 and 0.01 MHz. Only Vzz is given as a value, and it shows only that the gradient is near zero, since in a metal so small a one may be mostly the k-mesh's noise.", "The gradients are those of the magnetic state, whose order, uneven filling of the orbitals or slight distortion can give a site a gradient or an asymmetry that the structure's symmetry forbids. Where it makes a site's atoms differ, the largest is given. Vzz runs from −8.40 to −5.92 at Pt. An NQR line leaves out the hyperfine field of that order, which would split it.", "The remaining notes are on the crystal's structure and ground state.", "In its magnetic order, a distortion strains the crystal by up to 0.6%, which is averaged out in the structure that is given."]}, "run_times": {"this_property": ["r²SCAN single point with electric field gradients (18 atoms, 720 k-points, spin-polarised): 2.3 min on 16 vCPUs (Intel Xeon).", "r²SCAN single point with electric field gradients on a coarser k-mesh as a check (18 atoms, 384 k-points, spin-polarised): 5.3 min on 4 vCPUs (Intel Xeon).", "r²SCAN single point (18 atoms, 384 k-points, spin-polarised): 56 s on 16 vCPUs (AMD EPYC).", "Together these used 74 vCPU-minutes."]}}